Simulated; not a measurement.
{"formula": "VSe2", "space_group": "C2/m", "property": "relaxed structure and ground state", "method": {"name": "r²SCAN0", "program": "dft", "in_general": "The crystal is relaxed with density functional theory in a plane-wave PAW code, using r²SCAN0, a hybrid of r²SCAN with a quarter of exact exchange, with spin. DFT starts from a learned potential's guess (PET-MAD or PET-OMat) where that lies near the starting structure, and from the starting structure too where the guess goes far. A few collinear magnetic orders are tried wherever a moment survives, and the relaxation keeps the starting symmetry unless such an order lowers it. All this is at 0 K, for perfectly ordered crystals, without zero-point energy, spin–orbit coupling, a Hubbard U or long-range dispersion forces. Here r²SCAN relaxes each crystal first and searches its magnetic orders. r²SCAN0 then relaxes it again on a coarser k-mesh, and its energy is corrected to the usual mesh by the change that r²SCAN shows between the two. In HSE06, where we tested it, that leaves an error of about 2 meV per atom in an insulator, and up to 20 in a metal. Where both functionals give a crystal no moments and a gap of over 0.15 eV, and r²SCAN shows that the coarser mesh displaces its structure, that is corrected in the same way."}, "notes": ["r²SCAN0 began from r²SCAN's result, and ran on a coarser k-mesh. Its energy is corrected to the usual mesh by the change that r²SCAN shows between the two, which in a metal leaves it uncertain by 5 to 20 meV per atom."], "structure": {"cell": {"a": 6.199, "b": 3.355, "c": 6.465, "beta": 90.33}, "sites": [["V", "2a", 0, 0, 0], ["Se", "4i", 0.3306, 0, 0.2335]], "relaxed_in": "r²SCAN0", "starting_structure": "a calculated one from the Materials Project", "before_relaxation": {"space_group": "P-3m1", "cell": {"a": 3.426, "c": 6.35}, "sites": [["V", "1a", 0, 0, 0], ["Se", "2d", "1/3", "2/3", 0.2413]]}}, "values": {"volume_Å3_per_atom": 22.41, "density_g_per_cm3": 5.16, "formation_energy_eV_per_atom": -1.027, "band_gap_eV": 0.0, "magnetic_order": "antiferromagnetic", "net_spin_moment_μB_per_formula_unit": 0.0, "largest_atomic_spin_moment_μB": 1.4}, "notes_on_the_results": {"notes": ["Relaxed VSe₂: space group C2/m, 3 atoms in the primitive cell, 22.41 Å³ per atom, 5.16 g/cm³", "The crystal began in space group P-3m1 with 3 atoms in the primitive cell, and lost some of that symmetry.", "Neighbours: V has 6 Se (4 at 2.49 and 2 at 2.54 Å) and 2 V at 3.35 Å [VSe₆ octahedron, angles 85 to 95°]. Se has 3 V (2 at 2.49 and 1 at 2.54 Å).", "The strongest bonds, judged by their lengths, form layers, and the shortest contact between those is Se–Se at 3.97 Å.", "DFT ends in this structure both from the starting structure and from a learned potential's guess. Those two relaxations were in r²SCAN, from whose result r²SCAN0 went on.", "Formation energy: −1.027 eV per atom, from bcc V (space group Im-3m, ferromagnetic in the lowest state that our search found in r²SCAN0, unlike the real metal) and trigonal Se (space group P3_121).", "Magnetism: antiferromagnetic, with no net moment. Spins are parallel out to 6.20 Å, and opposed in all of the V–V pairs at 6.46 Å and in none at 6.71 Å. The spins form alternating (001) layers, 6.5 Å apart. The moments within atomic spheres, whose radii are about 0.4 of each atom's shortest bond and so grow with it, are V ±1.40, Se ±0.19 μB. r²SCAN searched the magnetic orders from nine collinear starts, and its best with opposed spins was then relaxed in r²SCAN0, as were parallel spins. In r²SCAN0 it lies 153 meV per V below them, give or take 60 on these k-meshes. In r²SCAN itself, the best order with opposed spins lies 2.0 meV per V above parallel spins.", "r²SCAN had relaxed the crystal to 21.59 Å³ per atom.", "Band gap (r²SCAN0): none, so it is a metal."]}, "run_times": {"this_calculation": ["r²SCAN single point, 10 runs: from 3 s (3 atoms, 196 k-points, spin-polarised) to 19 s (3 atoms, 3,600 k-points, spin-polarised) on 4 vCPUs, summing to 83 s.", "r²SCAN single point, 5 runs (spin-polarised): from 5 s (12 atoms, 144 k-points, light settings) to 18 s (6 atoms, 640 k-points) on 16 vCPUs, summing to 43 s.", "r²SCAN relaxation, 3 runs (3 atoms, spin-polarised): from 5 s (243 k-points, 3 steps) to 14 s (576 k-points, 9 steps) on 4 vCPUs (AMD EPYC), summing to 29 s.", "r²SCAN relaxation, 7 runs (spin-polarised): from 15 s (3 atoms, 3,993 k-points, 6 steps) to 1.7 min (12 atoms, 192 k-points, 7 steps) on 16 vCPUs, summing to 5.3 min.", "r²SCAN+U single point, 18 runs (spin-polarised): from 4 s (3 atoms, 196 k-points) to 18 s (3 atoms, 4,400 k-points) on 4 vCPUs (AMD EPYC), summing to 2.2 min.", "r²SCAN+U single point, 4 runs (spin-polarised): from 13 s (12 atoms, 144 k-points, light settings) to 96 s (6 atoms, 2,200 k-points) on 16 vCPUs, summing to 2.6 min.", "r²SCAN+U search for the lowest filling of the orbitals, 2 runs (spin-polarised, light settings): 5 s (6 atoms, 30 k-points) and 8 s (3 atoms, 75 k-points) on 4 vCPUs (AMD EPYC).", "r²SCAN+U single point (3 atoms, 576 k-points, light settings): 3 s on 4 vCPUs (AMD EPYC).", "r²SCAN0 single point (3 atoms, 450 k-points, spin-polarised): 36 s on 16 vCPUs (AMD EPYC).", "PBEsol+U single point, 6 runs (spin-polarised): from 2 s (3 atoms, 75 k-points) to 7 s (6 atoms, 36 k-points) on 4 vCPUs (AMD EPYC), summing to 28 s.", "PBEsol+U search for the lowest filling of the orbitals, 2 runs (spin-polarised, light settings): 9 s (3 atoms, 75 k-points) and 43 s (6 atoms, 36 k-points) on 4 vCPUs (AMD EPYC).", "PBEsol+U single point, 6 runs (spin-polarised): from 5 s (3 atoms, 75 k-points) to 8 s (6 atoms, 36 k-points) on 4 vCPUs (AMD EPYC), summing to 37 s.", "r²SCAN0 single point, 3 runs (spin-polarised): from 4.3 min (3 atoms, 450 k-points) to 11 min (6 atoms, 225 k-points) on 16 vCPUs, summing to 22 min.", "r²SCAN0 relaxation, 2 runs (spin-polarised): 5.9 min (3 atoms, 450 k-points, 6 steps) and 70 min (6 atoms, 225 k-points, 10 steps) on 16 vCPUs (AMD EPYC).", "Together these used 29 vCPU-hours."]}}